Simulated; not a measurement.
{"formula": "YPdZn", "space_group": "C2/m", "property": "Bader charges", "method": {"name": "r²SCAN, with Bader's analysis of the density", "program": "our DFT code", "known_error": "In our tests on over 100 crystals, our DFT code's and VASP's mean charges of an element differed by 0.01 e in the median, and by about 0.3 e at most, in perchlorates, where our DFT code's match a calculation with all the electrons."}, "notes": ["A Bader charge is not an oxidation state: in a salt it's usually smaller, and in an alloy it also counts how the atoms share the space.", "Our own script averages the atoms' charges, and gives any maximum of the density on a bond between two like atoms of a non-metal or metalloid to those atoms.", "Electrons between the atoms, as in an electride, count as an atom's unless the density has a maximum there."], "caution": "The crystal's structure or ground state is in some doubt; see the notes after the results.", "structure": {"cell": {"a": 9.912, "b": 4.388, "c": 6.871, "beta": 128.42}, "sites": [["Y", "4i", 0.0511, 0, 0.3038], ["Pd", "4i", 0.3326, 0, 0.2886], ["Zn", "4i", 0.3343, 0, 0.8997]], "relaxed_in": "r²SCAN", "starting_structure": "a calculated one from the Alexandria database"}, "values": {"mean_charges_e": {"Y": 1.67, "Pd": -1.32, "Zn": -0.35}, "mean_basin_volumes_Å3": {"Y": 16.0, "Pd": 24.3, "Zn": 18.2}}, "ground_state": {"method": "r²SCAN", "program": "our DFT code", "energy_above_hull_meV_per_atom": 46, "magnetic_order": "none"}, "notes_on_the_results": {"notes": ["The remaining notes are on the crystal's structure and ground state.", "The crystal lies 46 meV per atom above another structure of this formula, one from the Materials Project in space group Pnma."]}, "run_times": {"this_property": ["Our DFT code, r²SCAN single point with Bader charges (6 atoms, 756 k-points): 59 s on 4 vCPUs (Intel Xeon)."]}}